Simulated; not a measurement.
{"material": "amorphous Ni₅₀B₄₀Mo₁₀", "nominal_atomic_percent": {"B": 40.0, "Mo": 10.0, "Ni": 50.0}, "how_its_cells_were_made": "The learned potential PET-MAD-S 1.6 cooled 6 melts of about 100 atoms (starting temperature 2700 to 3000 K) at 74 to 84 K/ps, with its pressure corrected to DFT's, to 45% of their starting temperature, and then to 300 K in a few ps. VASP, in r²SCAN at one k-point, without spin, then relaxed each glass's atoms and volume at 0 K. So fast a quench leaves more disorder than a real glass has, and the composition may really crystallise or unmix.", "cell": "Number 6 of 6. One cell's values scatter about the glass's.", "atoms_in_the_cell": {"B": 40, "Mo": 10, "Ni": 50}, "structure": {"method": "A learned potential's quench, relaxed in r²SCAN by VASP.", "cubic_cell_side_angstrom": 9.698, "positions_angstrom": {"B": [[0.77, 0.67, 4.52], [6.86, 4.77, 4.54], [3.58, 8.87, 2.65], [1.94, 1.62, 1.83], [7.79, 7.37, 6.42], [5.67, 1.25, 1.31], [8.25, 7.43, 1.43], [8.66, 9.52, 8.52], [9.56, 8.84, 4.13], [3.99, 2.3, 3.79], [5.1, 7.72, 9.32], [1.22, 2.88, 8.68], [0.14, 4.43, 2.7], [7.23, 3.97, 1.19], [3.3, 4.11, 6.34], [0.73, 4.67, 9.04], [0.16, 3.8, 4.39], [6.71, 3.58, 7.64], [1.79, 1.05, 8.48], [1.9, 7.91, 6.8], [8.29, 3.18, 6.85], [6.6, 0.17, 2.46], [4.95, 5.93, 8.82], [9.04, 5.52, 8.31], [4.85, 5.34, 2.11], [5.41, 9.34, 7.1], [8.39, 7.63, 4.71], [7.86, 1.14, 9.4], [3.61, 4.54, 1.0], [7.48, 8.78, 7.41], [3.17, 5.63, 2.59], [8.89, 3.33, 1.66], [8.39, 4.01, 5.34], [4.89, 4.14, 9.42], [4.55, 0.5, 0.08], [2.99, 6.65, 4.18], [5.06, 1.14, 8.1], [4.47, 6.62, 5.26], [2.15, 7.46, 0.11], [6.95, 1.29, 5.03]], "Mo": [[8.6, 3.24, 9.01], [4.41, 4.55, 4.29], [0.59, 4.22, 6.7], [7.19, 1.25, 7.25], [8.87, 5.46, 0.93], [4.56, 1.26, 5.72], [0.29, 1.05, 0.41], [2.13, 2.72, 4.91], [3.34, 2.31, 0.01], [2.94, 4.73, 8.5]], "Ni": [[3.93, 8.39, 5.96], [1.01, 8.92, 8.32], [7.71, 5.31, 6.76], [7.17, 7.99, 3.05], [0.4, 8.03, 0.74], [3.45, 0.04, 8.04], [6.71, 9.02, 5.53], [4.8, 3.07, 7.5], [5.17, 8.85, 1.4], [6.27, 9.3, 9.01], [1.06, 3.42, 0.92], [0.1, 1.56, 7.49], [2.27, 7.5, 2.48], [5.29, 3.43, 1.7], [5.91, 1.87, 3.48], [3.45, 7.28, 8.19], [3.9, 1.13, 2.2], [2.62, 9.36, 0.71], [7.99, 9.28, 1.1], [8.19, 0.55, 3.62], [0.39, 2.24, 2.99], [5.14, 9.32, 3.8], [0.01, 6.75, 6.22], [1.59, 8.03, 4.81], [0.93, 9.57, 2.62], [1.81, 0.31, 6.25], [9.05, 2.04, 5.3], [8.72, 5.6, 4.22], [5.95, 7.36, 7.49], [3.93, 6.66, 0.8], [6.43, 6.61, 4.99], [6.69, 5.34, 2.66], [6.09, 2.39, 9.36], [6.45, 3.21, 5.64], [7.88, 3.39, 3.46], [8.35, 7.42, 8.65], [1.74, 5.68, 1.06], [6.73, 5.02, 9.04], [9.57, 7.3, 2.94], [6.46, 6.87, 0.79], [2.86, 3.38, 2.49], [4.98, 5.32, 6.77], [7.54, 1.9, 1.56], [2.6, 6.11, 6.07], [1.12, 6.52, 8.33], [2.83, 0.35, 4.12], [2.53, 2.43, 7.23], [9.12, 9.2, 6.05], [4.72, 7.04, 3.2], [1.63, 5.16, 3.87]]}}, "density": {"method": "The volume that VASP's r²SCAN gave after the learned potential's quench.", "known_error": "Against 31 measured amorphous metals it was 3% high on average, and its root-mean-square error in a change was 9%.", "g_per_cm3": 7.88}, "resistivity": {"method": "Calculated by the Kubo–Greenwood formula, in r²SCAN without spin, by our plane-wave PAW DFT code, at 500 eV on a shifted 3×3×3 mesh. The formula's delta function is broadened to a half-width of 0.1 eV at 1/e of its height. The conductivity is averaged over the axes. The structure is VASP's relaxed one, with no thermal motion, so the temperature enters only by the Fermi function. Spin–orbit coupling, localisation beyond the cell, and a real sample's impurities, voids and surfaces are left out.", "known_error": "It narrowly missed our bar on 93 measured amorphous metals with under 40% of Mn, Fe and Co. It was about 10% low on average, and the root-mean-square error of the logarithm was 26% (32% among films), against 53% for one constant. By a split made afterwards, the 71 that are based on transition metals give 21% against 28%, with 83% of clearly different pairs in the right order, where our bar is 85%. All ten that measure over 300 µΩ cm came out at 0.4 to 0.7 of that. Only one of the 93 held nitrogen, and none was a boride or phosphide of an early transition metal.", "at_300_k_microohm_cm": 179.0, "at_other_broadenings_microohm_cm": {"0.05 eV": 178.0, "0.2 eV": 173.0, "0.4 eV": 167.0}, "notes_on_the_results": {"cautions": ["Among the checked alloys that were calculated at 100 to 200 µΩ cm, one constant did as well as this method (22%), so a small difference from another such alloy may not be real."]}}, "density_of_states": {"method": "Our sums over the same levels, in r²SCAN without spin, by our plane-wave PAW DFT code, each broadened by exp(−x²/s²) with s = 0.15 eV, and counting both spins.", "known_error": "It wasn't checked against measurements. A measured Sommerfeld coefficient is larger than the bare one, by the electrons' coupling to vibrations and spins.", "at_the_fermi_level_per_ev_and_atom": 0.48}, "run_times": ["r²SCAN ground state and Kubo–Greenwood sums in our DFT code (100 atoms): 100 s on 16 vCPUs (AMD EPYC)."]}